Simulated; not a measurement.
{"formula": "La6P2Se3S", "space_group": "C2/m", "property": "surface energy and work function", "of": {"face": "(0 0 1)", "terminations": ["S, with La at 0.78 Å beneath it as cut", "La, with Se at 0.60 Å, La at 1.24 Å, P at 1.98 Å, La at 2.76 Å, Se at 3.38 Å, La at 3.99 Å and P at 4.78 Å beneath it as cut"]}, "method": {"name": "r²SCAN+rVV10 on a slab", "program": "dft", "known_error": "In our r²SCAN tests, work functions were 0.2 eV too low on average and up to 0.7 (37 faces of 16 crystals), and five elements' mean surface energies within 21% of measurement; compounds' are untested."}, "notes": ["The surface stress is rough: in our test on one face of a metal, it went from 0.8 to 1.9 N/m with the mesh and the thickness.", "The slab's two sides differ, so its energy and stress are their means, and any pair of numbers is in the order of the terminations.", "The slab is bare and stoichiometric. A learned potential (PET-OMat) chose its cut and starting positions, from which r²SCAN+rVV10 relaxed it, with its middle held. A reconstruction may have been missed, and no other thickness was tried."], "values": {"mean_surface_energy_J_per_m2": 1.22, "work_function_eV": [3.26, 2.96], "mean_tensile_surface_stress_averaged_over_directions_N_per_m": 0.4, "outer_atoms_move_out_from_slab_middle_A": [{"S": -0.16}, {"La": -0.14}]}, "structure": {"cell": {"a": 18.652, "b": 4.253, "c": 8.564, "beta": 103.93}, "sites": [["La", "4i", 0.1639, 0, 0.5936], ["La", "4i", 0.1707, 0, 0.074], ["La", "4i", 0.4959, 0, 0.2573], ["P", "4i", 0.3341, 0, 0.1683], ["Se", "2a", 0, 0, 0], ["Se", "4i", 0.3336, 0, 0.6663], ["S", "2c", 0, 0, 0.5]], "relaxed_in": "r²SCAN+rVV10", "starting_structure": "a calculated one from the Alexandria database", "slab": {"atoms": 24, "thickness_A": 16.6, "surface_cell": {"a": 4.25, "b": 9.57, "gamma": 77.2}}}, "ground_state": {"method": "r²SCAN+rVV10", "program": "dft", "energy_above_hull_meV_per_atom": 2, "magnetic_order": "none"}, "notes_on_the_results": {"notes": ["The cut breaks 10.1 La–Se (3.09 Å) and 7.6 La–S (2.96 to 2.97 Å) bonds per nm², for the two new faces together.", "Another cut of this face gives 1.21 J/m²."]}, "run_times": {"this_property": ["The learned potential PET-OMat, first guess at the structure, which DFT may not use (12 atoms): 10 s on 4 vCPUs (AMD EPYC).", "The learned potential PET-OMat, screening and relaxations of candidate slabs, 3 runs (at most 112 atoms): from 27 s (1 face) to 4.1 min (17 faces) on 16 vCPUs, summing to 5.1 min.", "r²SCAN+rVV10 relaxation in a fixed cell, 5 runs (cell with vacuum): from 49 s (24 atoms, 45 k-points, 4 steps) to 2.4 min (24 atoms, 36 k-points, 5 steps) on 16 vCPUs (Intel Xeon), summing to 8.3 min.", "r²SCAN+rVV10 single point, 9 runs: from 24 s (24 atoms, 91 k-points, cell with vacuum) to 95 s (48 atoms, 30 k-points, cell with vacuum) on 16 vCPUs, summing to 9.4 min.", "Together these used 6.1 vCPU-hours.", "These runs were for 5 cuts of its faces together."]}}